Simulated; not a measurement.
{"property": "formation energy and charge levels of a defect in a 2D semiconductor or insulator", "host": "monolayer MoTe₂ (2H)", "formula": "MoTe2", "defect": "Zr on a site of Mo beside a vacancy on a site of Te", "symbol": "Zr_Mo–v_Te", "series": ["Atoms on a site of Mo, beside a vacancy on a site of Te, in monolayer MoTe₂, with what is put in changing", "Monolayers with Zr on the site of a cation beside a vacancy on the site of an anion, with the host changing"], "method": "Plane-wave PAW DFT in our DFT code, on a free-standing monolayer that repeats only in its plane, with no symmetry and no vibrations. r²SCAN+rVV10 made 89 rough relaxations in a cell of 36 sites at one k-point, from different sites, remade bonds, random moves and net spins, and from the lowest neutral shapes among 120 relaxations in the learned potential PET-MAD and in another. r²SCAN+rVV10 relaxed the lowest few at each charge in the main cell of 108 sites at Γ, and HSE06, which has no dispersion here, relaxed the lowest few of those, and each charge's shape at the next. r²SCAN+rVV10 also tried HSE06's lowest. rev-vdW-DF2 relaxed only r²SCAN+rVV10's lowest, or failing that HSE06's. Each of these three functionals has its own lattice, which is held. Forces were brought under 0.025 eV/Å. The charges from −2 to +2 were tried. The screened hybrid is a single point on HSE06's structure. It is r²SCAN with a share of exact exchange that follows the sheet's calculated screening, from 5% at short range to 100% at long range. Spin–orbit coupling is only in the values that name it, which are single points with any moment along the normal. Each listed charge's lowest state in the main cell was tested by our DFT code's search for lower electronic states. A charged cell is corrected to a lone defect by our own form of the dielectric-slab correction (after Komsa and others, Phys. Rev. X 4, 031044), with r²SCAN+rVV10's static polarisabilities and the far atoms' potentials.", "lab_check_and_known_error": "This kind missed its lab check for levels, sites and ionisation energies, and passed it for the type of doping. The levels were measured by tunnelling in Mo and W dichalcogenides on substrates, while these sheets are free, and are themselves uncertain by 0.1 to 0.35 eV. With spin–orbit shifts added, HSE06's one-electron levels missed 21 measured depths by 0.30 eV on average (14% of the gap, against a mark of 10%), mostly by being shallower, and ordered 87% of clearly different pairs rightly. Its charge transition levels missed 12 by 0.29 eV (15%), the screened hybrid's by 0.27 (14%), and both ordered only 55% rightly. HSE06 had the measured type of doping in 24 of 26 cases, and the site, shape or spin in 10 of 14, some of them measured on thicker crystals, and two hosts' ionisation energies missed by 3% on average. Before doubtful measurements were set aside those were 25 of 29, 10 of 15 and, for three hosts, 6%. No formation energy was checked against a measurement. In r²SCAN+rVV10, and mostly in Mo and W dichalcogenides, a cell about twice as large moved formation energies and levels by 0.02 eV on average (under 1% of the mean energy or gap), though a shallow carrier's can move by 0.2. In that functional VASP repeated 49 formation energies to 0.02 eV on average (0.7% of their mean size), and 99 levels to under 0.01 eV (0.3% of the gap). In 59 cases from across this kind, a search with three times the starts found an HSE06 state that was over 0.1 eV lower (4% of a typical gap) at 10 of 195 charges, by up to 0.85 eV, though at none in a Mo or W dichalcogenide.", "definitions": "A defect counts as named while its guests stay near their sites and no other atom leaves its own by most of a bond. Other defects of the same atoms, such as swaps, weren't searched in full. Charge transition levels are thermodynamic, between the lowest shapes and spins found at each charge, and include the weakly screened energy of charging a sheet in vacuum. Of the band gaps, only the screened hybrid's and G₀W₀'s have that energy too, so a level just beyond another method's edge (a negative depth) can be inside a free sheet's gap. The screened hybrid's depths can be a few tenths of an eV too large, as its gap is mostly wider than G₀W₀'s and lacks spin–orbit coupling. A substrate or a dielectric would narrow the gap, and make donors and acceptors shallower. A carrier spreads over the cell if its mean weight on the outer half of the atoms is over 60% of that on all. A charge that is only such a carrier isn't counted, and a method that doesn't hold a charge has no value for its levels. A defect that is positive at mid-gap acts as a donor, and one that is negative as an acceptor, while a neutral one may still be a deep trap. There two charges are given where a level lies within 0.1 eV, and a neutral defect's spread carrier counts as given up. The screening length is 2π times the in-plane polarisability. One-electron levels are Kohn–Sham eigenvalues above that method's valence band, aligned by the far atoms with no charge correction. They're among the ten bands on either side of the last filled one, less those that spread over the cell. Without spin or spin–orbit coupling each holds two electrons. HSE06's solid reservoirs have r²SCAN+rVV10's cells, which are scaled to its own minimum unless they hold layers, chains or molecules. In a limit that is rich in one of the host's elements, the monolayer sets the other's, and no further compound is considered. A method in which the monolayer is unstable against its elements has no such limits. Heights count from the bent sheet, and nearest atoms are in Å from the defect's middle, with z along the normal. Moments are Hirshfeld's. A small v is a vacancy.", "notes": ["Zr_Mo–v_Te(0) has another spin within 0.05 eV in HSE06, so its spin is undecided.", "Zr_Mo–v_Te(0) has opposed moments in HSE06, which favours them, so it may be a broken-symmetry stand-in for the true spin state. Its largest moment is 1.2 μB there, and 0.8 in r²SCAN+rVV10.", "Zr_Mo–v_Te(0) ended with other moments in r²SCAN+rVV10 with spin–orbit coupling than it started with.", "Zr_Mo–v_Te(-2) has opposed moments in HSE06, which favours them, so it may be a broken-symmetry stand-in for the true spin state. Its largest moment is 0.9 μB there, and 0.0 in r²SCAN+rVV10.", "In HSE06 the level to the charge +2 lies well inside the valence band, and isn't listed.", "In the screened hybrid the charge +1 is stable over less than 0.15 eV, which is within the method's error."], "host_values": {"lattice_constants_Å": {"HSE06": [3.512], "r²SCAN+rVV10": [3.54], "rev-vdW-DF2": [3.538]}, "bonds_in_HSE06_Å": {"Mo–Te": [2.7]}, "band_gap_eV": {"HSE06": 1.57, "screened hybrid": 1.9, "r²SCAN+rVV10": 1.17, "rev-vdW-DF2": 1.11, "r²SCAN+rVV10 with spin–orbit coupling": 1.04, "G₀W₀ from r²SCAN, on HSE06's structure": 1.67}, "valence_band_from_the_vacuum_eV": {"HSE06": -5.22, "screened hybrid": -5.4, "r²SCAN+rVV10": -5.08, "rev-vdW-DF2": -5.08, "r²SCAN+rVV10 with spin–orbit coupling": -4.95}, "static_screening_length_in_r²SCAN+rVV10_Å": 67.6, "carriers_trapped_by_the_perfect_sheet": {"about": "In the same cells and methods, the sheet with no defect was searched for a pair of holes or of electrons that traps itself, from joined atoms and broken bonds, and in HSE06 for a single carrier, from a few distortions. A positive depth means that they are lower trapped than in the band, and a negative one that the state is metastable. No barrier to trapping was calculated, and none of this was checked against a measurement.", "states": [{"carriers": "an electron", "structure_in_HSE06": "No bond is made or broken. The largest moment is 0.78 μB, on Mo.", "transition": "(0/-1)", "below_the_conduction_band_eV": {"HSE06": -0.06, "screened hybrid": 0.02}}, {"carriers": "two electrons", "structure_in_HSE06": "No bond is made or broken. The largest moment is 0.80 μB, on Mo.", "transition": "(0/-2)", "below_the_conduction_band_eV": {"HSE06": -0.33, "screened hybrid": -0.24}}]}, "formation_energy_eV_per_formula_unit": {"HSE06": -1.0, "r²SCAN+rVV10": -0.66, "rev-vdW-DF2": -0.53}}, "formation_energy_when_neutral_eV": {"from hcp Zr, bcc Mo and solid Te (P3_121)": {"HSE06": 1.23, "r²SCAN+rVV10": 1.2, "rev-vdW-DF2": 1.3}, "on the two limits": "They are lower bounds, since a guest's own compounds with the host's elements may form first, which can raise them by several eV.", "Mo-rich, with Zr from hcp Zr": {"HSE06": 0.73, "r²SCAN+rVV10": 0.87, "rev-vdW-DF2": 1.03}, "Te-rich, with Zr from hcp Zr": {"HSE06": 0.24, "r²SCAN+rVV10": 0.54, "rev-vdW-DF2": 0.77}}, "energy_to_part_it_into_its_two_neutral_defects_eV": {"HSE06": 0.36, "r²SCAN+rVV10": 0.3, "rev-vdW-DF2": 0.27}, "charge_with_the_Fermi_level_at_mid_gap": {"HSE06": "-1", "screened hybrid": "-1", "r²SCAN+rVV10": "-1", "rev-vdW-DF2": "-1"}, "charges_stable_within_the_gap": {"HSE06": [1, 0, -1, -2], "screened hybrid": [1, 0, -1, -2]}, "charge_transition_levels": [{"transition": "(+1/0)", "from_the_vacuum_eV": {"HSE06": -5.05, "screened hybrid": -5.27, "r²SCAN+rVV10": -5.09, "rev-vdW-DF2": -5.19, "r²SCAN+rVV10 with spin–orbit coupling": -5.08}, "above_the_valence_band_eV": {"HSE06": 0.16, "screened hybrid": 0.13, "r²SCAN+rVV10": -0.01, "rev-vdW-DF2": -0.11, "r²SCAN+rVV10 with spin–orbit coupling": -0.13}, "below_the_conduction_band_eV": {"HSE06": 1.41, "screened hybrid": 1.78, "r²SCAN+rVV10": 1.19, "rev-vdW-DF2": 1.22, "r²SCAN+rVV10 with spin–orbit coupling": 1.17}}, {"transition": "(0/-1)", "from_the_vacuum_eV": {"HSE06": -4.63, "screened hybrid": -4.65, "r²SCAN+rVV10": -4.68, "rev-vdW-DF2": -4.72, "r²SCAN+rVV10 with spin–orbit coupling": -4.65}, "above_the_valence_band_eV": {"HSE06": 0.59, "screened hybrid": 0.75, "r²SCAN+rVV10": 0.4, "rev-vdW-DF2": 0.36, "r²SCAN+rVV10 with spin–orbit coupling": 0.3}, "below_the_conduction_band_eV": {"HSE06": 0.98, "screened hybrid": 1.15, "r²SCAN+rVV10": 0.77, "rev-vdW-DF2": 0.75, "r²SCAN+rVV10 with spin–orbit coupling": 0.74}}, {"transition": "(-1/-2)", "from_the_vacuum_eV": {"HSE06": -3.96, "screened hybrid": -3.91, "r²SCAN+rVV10": -3.96, "rev-vdW-DF2": -4.04, "r²SCAN+rVV10 with spin–orbit coupling": -3.93}, "above_the_valence_band_eV": {"HSE06": 1.26, "screened hybrid": 1.49, "r²SCAN+rVV10": 1.12, "rev-vdW-DF2": 1.04, "r²SCAN+rVV10 with spin–orbit coupling": 1.02}, "below_the_conduction_band_eV": {"HSE06": 0.31, "screened hybrid": 0.41, "r²SCAN+rVV10": 0.05, "rev-vdW-DF2": 0.07, "r²SCAN+rVV10 with spin–orbit coupling": 0.02}}], "agreement_of_the_methods": "HSE06, r²SCAN+rVV10 and rev-vdW-DF2 agree on the sign of the formation energy from the elements, and span 0.10 eV, or 8% of the largest. HSE06, screened hybrid, r²SCAN+rVV10 and rev-vdW-DF2 agree on its charge at mid-gap. From the vacuum, the 4 functionals' (+1/0) levels span 0.22 eV, or 14% of HSE06's gap. From the vacuum, the 4 functionals' (0/-1) levels span 0.09 eV, or 6% of HSE06's gap. From the vacuum, the 4 functionals' (-1/-2) levels span 0.13 eV, or 8% of HSE06's gap.", "states": [{"charge": 1, "method": "HSE06", "net_spin_μB": 1, "structure": "One Te lies 1.33 Å sideways from a site of Mo, with 2 Mo at 2.56 and 2.84 Å and 1 Zr at 2.78 Å. From it, that site's other neighbours are 4 Te at 3.53 (×2) and 3.63 (×2) Å. One Mo lies in the sheet's middle plane, in a hollow, with 2 Mo at 2.65 Å and 7 Te at 2.71 (×4), 2.84 and 2.89 (×2) Å. One Zr lies 0.28 Å sideways from a site of Mo, with 5 Te at 2.73 (×2), 2.78 and 2.85 (×2) Å and 5 Mo at 3.24, 3.35, 3.40, 3.80 and 3.82 Å. A site of Te is empty. A site of Te is empty.", "largest_moments_μB": ["Mo 0.73", "Mo 0.17", "Mo -0.16", "Mo 0.15", "Mo -0.08", "Mo 0.07", "Mo -0.06"], "Bader_charges_e": ["Te -0.61", "Mo +0.65", "Zr +1.62"], "one_electron_levels_in_the_gap_eV": {"HSE06": ["0.03: up, filled, 65% on Mo, 32% on Te", "0.93: up, empty, 64% on Mo, 31% on Te, 5% on Zr", "1.15: up, empty, 53% on Mo, 41% on Te, 6% on Zr", "1.25: up, empty, 66% on Mo, 30% on Te", "1.41: up, empty, 66% on Mo, 34% on Te", "0.71: down, empty, 62% on Mo, 32% on Te, 6% on Zr", "1.01: down, empty, 65% on Mo, 32% on Te", "1.29: down, empty, 68% on Mo, 28% on Te", "1.40: down, empty, 69% on Mo, 31% on Te", "1.49: down, empty, 56% on Mo, 37% on Te, 6% on Zr"], "r²SCAN+rVV10 with spin–orbit coupling": ["0.28: empty", "0.49: empty", "0.52: empty", "0.65: empty", "0.80: empty", "0.84 (×2): empty", "0.87: empty", "0.90: empty"]}, "charge_correction_eV": 0.65, "nearest_atoms": ["Te 0.31 0.27 0.00", "Mo -2.19 1.61 0.00", "Zr 1.01 -2.43 0.00", "Mo 2.78 0.96 0.00", "Mo -2.51 4.24 0.00", "Mo -4.63 0.59 0.00", "Te -0.81 3.09 1.80", "Te -0.80 3.09 -1.81", "Te -2.79 -0.34 1.79", "Te -2.79 -0.34 -1.79", "Te 2.72 -3.24 1.97", "Te 2.72 -3.24 -1.97", "Te -0.99 -3.25 -1.85", "Te -0.99 -3.25 1.85", "Te -4.22 2.79 1.69", "Te -4.22 2.79 -1.69", "Mo 2.64 -5.22 0.00", "Mo 4.34 -2.12 0.00", "Mo -0.87 -5.27 0.00", "Te 4.37 -0.13 -1.82", "Te 4.37 -0.13 1.83", "Te 2.66 2.94 1.83", "Te 2.66 2.94 -1.83", "Mo -2.79 -2.39 0.00", "Mo 1.01 4.04 0.00"], "next_states_found": [{"higher_by_eV": {"HSE06": 0.16}, "net_spin_μB": 1, "structure": "One Zr lies 0.06 Å along the normal and 0.21 Å sideways from a site of Mo, with 5 Te at 2.83 and 2.85 (×4) Å and 6 Mo at 3.46 (×2), 3.60 (×2) and 3.79 (×2) Å. A site of Te is empty, and around it Mo–Mo is 3.49 Å, against 3.51 Å in the perfect sheet. The two sites are 2.71 Å apart. Its moments are opposed (a broken-symmetry state), so this isn't a true gap between multiplets."}]}, {"charge": 0, "method": "HSE06", "net_spin_μB": 2, "structure": "One Zr lies 0.24 Å sideways from a site of Mo, with 5 Te at 2.83 (×3) and 2.88 (×2) Å and 6 Mo at 3.29, 3.43, 3.47, 3.65, 3.77 and 3.83 Å. A site of Te is empty, and around it Mo–Mo is 3.39 Å, against 3.51 Å in the perfect sheet. The two sites are 2.71 Å apart.", "largest_moments_μB": ["Mo 1.17", "Mo -0.73", "Mo 0.55", "Mo 0.48", "Mo 0.21", "Mo 0.16", "Mo 0.15"], "Bader_charges_e": ["Zr +1.57"], "one_electron_levels_in_the_gap_eV": {"HSE06": ["1.17: up, empty, 68% on Mo, 26% on Te, 6% on Zr", "1.42: up, empty, 61% on Mo, 29% on Te, 11% on Zr", "0.67: down, empty, 63% on Mo, 28% on Te, 9% on Zr", "0.74: down, empty, 60% on Mo, 29% on Te, 11% on Zr", "1.50: down, empty, 73% on Mo, 24% on Te"], "r²SCAN+rVV10 with spin–orbit coupling": ["0.18: empty", "0.25: empty", "0.88: empty", "0.96: empty", "1.03: empty"]}, "nearest_atoms": ["Zr -0.02 -0.90 -0.03", "Te 1.84 -2.13 1.78", "Te -1.79 -2.14 1.81", "Te 1.83 -2.18 -1.81", "Te -1.77 -2.18 -1.84", "Mo -1.67 1.95 -0.20", "Te 0.02 1.03 -2.09", "Mo 1.72 2.05 -0.24", "Te 3.36 0.92 1.66", "Te -3.33 0.94 1.70", "Te -1.66 3.87 1.68", "Te 1.71 3.88 1.71", "Mo -3.49 -1.09 -0.05", "Mo -1.82 -4.21 0.01", "Mo 3.62 -1.14 -0.05", "Mo 1.87 -4.23 0.01"], "next_states_found": [{"higher_by_eV": {"HSE06": 0.01}, "net_spin_μB": 0, "structure": "One Zr lies 0.24 Å sideways from a site of Mo, with 5 Te at 2.83 (×2), 2.84 and 2.87 (×2) Å and 6 Mo at 3.30, 3.41, 3.48, 3.65, 3.77 and 3.84 Å. A site of Te is empty, and around it Mo–Mo is 3.39 Å, against 3.51 Å in the perfect sheet. The two sites are 2.70 Å apart. Its moments are opposed (a broken-symmetry state), so this isn't a true gap between multiplets."}, {"higher_by_eV": {"HSE06": 0.04}, "net_spin_μB": 2, "structure": "One Zr lies 0.08 Å sideways from a site of Mo, with 5 Te at 2.77, 2.79 and 2.84 (×3) Å and 6 Mo at 3.42, 3.45, 3.54, 3.58, 3.65 and 3.73 Å. A site of Te is empty, and around it Mo–Mo is 3.50 Å, against 3.51 Å in the perfect sheet. The two sites are 2.71 Å apart."}]}, {"charge": -1, "method": "HSE06", "net_spin_μB": 1, "structure": "One Zr lies 0.28 Å sideways from a site of Mo, with 5 Te at 2.80 and 2.87 (×4) Å and 6 Mo at 3.21 (×2), 3.54 (×2) and 3.83 (×2) Å. A site of Te is empty, and around it Mo–Mo is 3.21 Å, against 3.51 Å in the perfect sheet. The two sites are 2.71 Å apart.", "largest_moments_μB": ["Mo 0.54", "Mo 0.54", "Mo -0.18", "Mo 0.16", "Mo -0.09", "Mo -0.09", "Mo -0.08"], "Bader_charges_e": ["Zr +1.55"], "one_electron_levels_in_the_gap_eV": {"HSE06": ["1.38: up, empty, 71% on Mo, 26% on Te", "0.86: down, empty, 62% on Mo, 30% on Te, 8% on Zr"], "r²SCAN+rVV10 with spin–orbit coupling": ["0.36: empty", "0.96: empty"]}, "charge_correction_eV": 0.66, "nearest_atoms": ["Zr 0.00 -0.88 -0.06", "Te -1.79 -2.14 1.78", "Te 1.80 -2.15 1.78", "Mo 1.61 1.90 -0.20", "Mo -1.61 1.91 -0.20", "Te -1.79 -2.20 -1.84", "Te 1.79 -2.20 -1.84", "Te 0.00 0.97 -2.17", "Te 3.32 0.91 1.67", "Te -3.32 0.91 1.67", "Te -1.67 3.83 1.68", "Te 1.67 3.83 1.68", "Mo -3.53 -1.11 -0.06", "Mo 3.53 -1.12 -0.06", "Mo -1.85 -4.23 0.00", "Mo 1.85 -4.23 0.00"], "next_states_found": [{"higher_by_eV": {"HSE06": 0.15}, "net_spin_μB": 3, "structure": "One Zr lies 0.09 Å sideways from a site of Mo, with 5 Te at 2.77, 2.79, 2.83 (×2) and 2.84 Å and 6 Mo at 3.43, 3.49, 3.59 (×2), 3.67 and 3.77 Å. A site of Te is empty, and around it Mo–Mo is 3.77 Å, against 3.51 Å in the perfect sheet. The two sites are 2.71 Å apart."}]}, {"charge": -2, "method": "HSE06", "net_spin_μB": 0, "structure": "One Zr lies 0.14 Å sideways from a site of Mo, with 5 Te at 2.82 (×3) and 2.84 (×2) Å and 6 Mo at 3.41 (×2), 3.53 (×2) and 3.67 (×2) Å. A site of Te is empty, and around it Mo–Mo is 3.36 Å, against 3.51 Å in the perfect sheet. The two sites are 2.71 Å apart.", "largest_moments_μB": ["Mo 0.92", "Mo -0.92", "Mo -0.32", "Mo 0.32", "Mo -0.09", "Mo 0.09"], "Bader_charges_e": ["Zr +1.56"], "one_electron_levels_in_the_gap_eV": {"HSE06": ["0.04: up, filled, 59% on Mo, 31% on Te, 10% on Zr", "0.16: up, filled, 67% on Mo, 28% on Te, 6% on Zr", "0.20: up, filled, 64% on Mo, 27% on Te, 9% on Zr", "0.04: down, filled, 59% on Mo, 31% on Te, 10% on Zr", "0.16: down, filled, 66% on Mo, 28% on Te, 6% on Zr", "0.20: down, filled, 64% on Mo, 27% on Te, 9% on Zr"], "r²SCAN+rVV10 with spin–orbit coupling": ["0.05 (×2): filled", "0.17 (×2): filled"]}, "charge_correction_eV": 2.62, "nearest_atoms": ["Zr 0.00 -0.95 -0.09", "Te 1.79 -2.08 1.79", "Te -1.79 -2.08 1.79", "Mo -1.68 2.01 -0.20", "Mo 1.68 2.01 -0.21", "Te 1.80 -2.15 -1.89", "Te -1.80 -2.15 -1.90", "Te 0.00 1.05 -2.09", "Te -3.35 0.96 1.67", "Te 3.35 0.96 1.67", "Te -1.69 3.92 1.69", "Te 1.69 3.92 1.69", "Mo 3.53 -1.08 -0.07", "Mo -3.53 -1.08 -0.07", "Mo 1.79 -4.14 -0.02", "Mo -1.79 -4.14 -0.02"], "next_states_found": [{"higher_by_eV": {"HSE06": 0.03}, "net_spin_μB": 0, "structure": "One Zr lies 0.19 Å sideways from a site of Mo, with 5 Te at 2.83 (×3) and 2.85 (×2) Å and 6 Mo at 3.30 (×2), 3.52 (×2) and 3.72 (×2) Å. A site of Te is empty, and around it Mo–Mo is 3.19 Å, against 3.51 Å in the perfect sheet. The two sites are 2.71 Å apart."}, {"higher_by_eV": {"HSE06": 0.15}, "net_spin_μB": 2, "structure": "One Zr lies on a site of Mo, with 5 Te at 2.80 (×3) and 2.82 (×2) Å and 6 Mo at 3.53 (×2), 3.55 (×2) and 3.65 (×2) Å. A site of Te is empty, and around it Mo–Mo is 3.76 Å, against 3.51 Å in the perfect sheet. The two sites are 2.71 Å apart. Its moments are opposed (a broken-symmetry state), so this isn't a true gap between multiplets."}]}], "lowest_neutral_shapes_of_the_search": [{"method": "r²SCAN+rVV10, roughly, in the small cell", "above_the_lowest_eV": 0.0, "net_spin_μB": 0, "structure": "One Te lies 1.32 Å sideways from a site of Mo, with 2 Mo at 2.57 and 2.84 Å and 1 Zr at 2.74 Å. From it, that site's other neighbours are 4 Te at 3.58 Å. One Mo lies in the sheet's middle plane, in a hollow, with 2 Mo at 2.64 and 2.66 Å and 7 Te at 2.71 (×2), 2.73 (×2), 2.84 and 2.92 (×2) Å. One Zr lies 0.27 Å sideways from a site of Mo, with 5 Te at 2.74, 2.78 (×2) and 2.85 (×2) Å and 5 Mo at 3.35, 3.40, 3.49, 3.66 and 3.74 Å. A site of Te is empty. A site of Te is empty. Of the host's atoms, these have drawn together: Mo–Mo from 3.54 to 3.16 Å."}, {"method": "r²SCAN+rVV10, roughly, in the small cell", "above_the_lowest_eV": 0.03, "net_spin_μB": 2, "structure": "One Zr lies 0.08 Å along the normal and 0.28 Å sideways from a site of Mo, with 5 Te at 2.83, 2.86 (×2) and 2.88 (×2) Å and 6 Mo at 3.28, 3.38, 3.54, 3.66, 3.83 and 3.89 Å. A site of Te is empty, and around it Mo–Mo is 3.36 Å, against 3.54 Å in the perfect sheet. The two sites are 2.71 Å apart."}, {"method": "r²SCAN+rVV10, roughly, in the small cell", "above_the_lowest_eV": 0.46, "net_spin_μB": 4, "structure": "One Te lies in the sheet's middle plane, with 2 Mo at 2.66 and 2.95 Å and 1 Zr at 2.72 Å. One Mo lies in the sheet's middle plane, in a hollow, with 2 Mo at 2.65 and 2.68 Å and 7 Te at 2.71 (×4), 2.92 (×2) and 2.95 Å. One Zr lies 0.28 Å sideways from a site of Mo, with 5 Te at 2.72, 2.78 (×2) and 2.83 (×2) Å and 4 Mo at 3.34, 3.41 and 3.66 (×2) Å. A site of Te is empty. A site of Te is empty. A site of Mo is empty, and around it Te–Te is 3.63, 3.69 and 3.92 (×2) Å, against 3.54 and 3.59 Å in the perfect sheet. Of the host's atoms, these have drawn together: Mo–Mo from 3.54 to 3.15 Å and Mo–Mo from 3.54 to 3.17 Å."}, {"method": "r²SCAN+rVV10, roughly, in the small cell", "above_the_lowest_eV": 0.51, "net_spin_μB": 2, "structure": "One Te lies 1.78 Å inwards and 0.10 Å sideways from a site of Te, with 2 Mo at 2.54 and 2.59 Å and 1 Zr at 2.79 Å. One Zr lies 0.71 Å sideways from a site of Mo, with 7 Te at 2.76 (×2), 2.80 (×3) and 3.69 (×2) Å and 4 Mo at 3.01, 3.11, 3.49 and 3.63 Å. A site of Te is empty, and around it Mo–Mo is 4.46 Å, against 3.54 Å in the perfect sheet. Of the host's atoms, these have drawn together: Mo–Mo from 3.54 to 3.05 Å (×2) and Mo–Mo from 3.54 to 3.18 Å."}], "run_times": ["r²SCAN+rVV10 single point in our DFT code (36 atoms): 14 s on 4 vCPUs (AMD EPYC).", "r²SCAN+rVV10 rough relaxations of the search, up to eight in turn, in our DFT code, 22 runs (35 atoms): 70 to 2,643 s each on 4 vCPUs (AMD EPYC, Intel Xeon).", "relaxations with a learned potential, and not DFT (35 atoms): 11 s on one shared H100.", "relaxations with the learned potential PET-MAD, and not DFT (35 atoms): 45 s on 16 vCPUs (Intel Xeon).", "r²SCAN+rVV10 single point in our DFT code, 7 runs (107 to 108 atoms): 43 to 366 s each on 16 vCPUs (AMD EPYC, Intel Xeon).", "r²SCAN+rVV10 relaxation in our DFT code, 14 runs (107 atoms): 63 to 587 s each on 16 vCPUs (AMD EPYC, AMD EPYC 9755, Intel Xeon).", "HSE06 single point in our DFT code (108 atoms): 14 s on one H100.", "HSE06 relaxation in our DFT code, 11 runs (107 atoms): 195 to 2,745 s each on 16 vCPUs (AMD EPYC, AMD EPYC 9755, Intel Xeon, Intel Xeon 6975P-C, Intel Xeon Platinum 8488C).", "HSE06 relaxation in our DFT code, 10 runs (107 atoms): 13 to 44 s each on one H100.", "HSE06 search for a lower electronic state in our DFT code, 6 runs (107 atoms): 57 to 133 s each on one H100.", "r²SCAN+rVV10 search for a lower electronic state in our DFT code, 7 runs (107 atoms): 408 to 2,897 s each on 16 vCPUs (AMD EPYC, Intel Xeon).", "screened hybrid single point in our DFT code (108 atoms): 31 s on one H200.", "screened hybrid single point with a search for a lower electronic state in our DFT code, 5 runs (107 atoms): 57 to 191 s each on one H100.", "rev-vdW-DF2 single point in our DFT code (108 atoms): 26 s on 16 vCPUs (AMD EPYC).", "rev-vdW-DF2 relaxation with a search for a lower electronic state in our DFT code, 5 runs (107 atoms): 76 to 1,021 s each on 16 vCPUs (AMD EPYC, Intel Xeon).", "r²SCAN+rVV10 spin–orbit single point in our DFT code (108 atoms): 15 s on one H200.", "r²SCAN+rVV10 spin–orbit single point with a search for a lower electronic state in our DFT code, 5 runs (107 atoms): 23 to 90 s each on one H100."]}